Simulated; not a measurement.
{"formula": "SrLaPt", "space_group": "Pmmn", "property": "relaxed structure and formation energy", "method": {"name": "r²SCAN+rVV10", "program": "our DFT code", "known_error": "On layered crystals in our tests, it missed measured formation enthalpies by 0.08 eV per atom and volumes by 1.9% on average. Its competing phases and elements may have used one too. Put on one zero, their energies agreed within 0.13 meV per atom in nine of ten, but about one magnetic run in fifty ended in another state."}, "notes": ["A learned potential took the relaxation's first steps, and DFT finished it. No distortion of lower symmetry was looked for, except any that an order of spins or orbitals brings, so the crystal may be unstable against one.", "The values with spin–orbit coupling rest on a further run, with no atom moved. All the others leave it out. In our tests on six compounds, our DFT code and VASP differed by 0.01 eV per atom on average in the coupling's effect on the formation energy.", "The hull is built from a list of measured and predicted phases of these elements, in the same method. Most of those were relaxed by a learned potential and then loosely by DFT, which in a few left the potential's cell as it was.", "In our tests the cohesive energies of 22 transition metals missed by 0.4 eV per atom on average, and a compound carries its elements' errors in proportion.", "The states at the Fermi level are averaged over about 0.1 eV.", "Our list of phases has no other structure of this formula, so none was compared."], "caution": "Some of these results are doubtful; see the notes after them.", "values": {"formation_energy_eV_per_atom": -0.789, "energy_above_hull_meV_per_atom": 36, "cohesive_energy_eV_per_atom": 4.89, "band_gap_eV": 0.0, "states_at_fermi_level_per_eV_per_atom": 0.75, "unenhanced_sommerfeld_coefficient_mJ_per_K2_per_mol_of_atoms": 1.77, "density_g_per_cm3": 6.38, "volume_Å3_per_atom": 36.56, "magnetic_order": "none", "formation_energy_with_spin_orbit_eV_per_atom": -0.757, "band_gap_with_spin_orbit_eV": 0.0, "states_at_fermi_level_with_spin_orbit_per_eV_per_atom": 0.76, "dimensions_of_bonding": 2, "is_polar": false, "nearest_neighbours_Å": {"La–Pt": 2.91, "Sr–Pt": 3.03}, "neighbours": {"Sr": "2 Pt at 3.03 Å (94° apart)", "La": "4 Pt (2 at 2.91 and 2 at 2.95 Å)", "Pt": "4 La (2 at 2.91 and 2 at 2.95 Å) and 2 Sr at 3.03 Å"}, "shortest_distances_of_other_pairs_Å": {"La–La": 3.99}, "lowest_mixture_of_other_formulas": [{"formula": "LaPt", "space_group": "Cmcm", "share_of_atoms": 0.667, "formation_energy_eV_per_atom": -1.237, "structure_is_from": "the Materials Project"}, {"formula": "Sr", "share_of_atoms": 0.333}], "energy_above_that_mixture_meV_per_atom": 36}, "structure": {"origin_choice": 2, "cell": {"a": 4.409, "b": 5.789, "c": 8.595}, "sites": [["Sr", "2a", 0.25, 0.25, 0.1272], ["La", "2a", 0.25, 0.25, 0.5957], ["Pt", "2b", 0.25, 0.75, 0.6319]], "relaxed_in": "r²SCAN+rVV10", "before_relaxation": {"source": "a calculated one from the Open Quantum Materials Database", "space_group": "Pmmn", "origin_choice": 2, "cell": {"a": 4.444, "b": 5.815, "c": 8.572}, "sites": [["Sr", "2a", 0.25, 0.25, 0.1261], ["La", "2a", 0.25, 0.25, 0.5945], ["Pt", "2b", 0.25, 0.75, 0.6324]]}}, "notes_on_the_results": {"notes": ["The strongest bonds, judged by their lengths, form layers, and the shortest contact between those is Sr–Sr at 4.24 Å.", "The formation energy is relative to fcc Sr (ferromagnetic in r²SCAN+rVV10, unlike the real metal; the moments lower it by about 8 meV per atom), double hcp La and fcc Pt.", "Weak moments appear on a coarse mesh of k-points, but not on the finest.", "The Sr–Sr contact of 4.24 Å isn't counted as a bond, but is at most 5% longer than the bonds in Sr metal, so the crystal's bonding may well be three-dimensional after all."]}, "run_times": {"relaxation_and_ground_state": ["The learned potential PET-MAD, first guess at the structure, which DFT may not use (6 atoms): 13 s on 4 vCPUs (AMD EPYC).", "Our DFT code, r²SCAN+rVV10 single point, 4 runs (6 atoms): from 11 s (144 k-points, light settings) to 55 s (144 k-points, spin-polarised, light settings) on 4 vCPUs (AMD EPYC), summing to 2.0 min.", "Our DFT code, r²SCAN+rVV10 relaxation, 2 runs (6 atoms, spin-polarised): 35 s (180 k-points, 6 steps) and 66 s (384 k-points, 5 steps) on 16 vCPUs (AMD EPYC).", "Our DFT code, r²SCAN+rVV10 single point with band energies (6 atoms, 210 k-points, bands at 205 k-points): 13 s on 16 vCPUs (AMD EPYC).", "Our DFT code, r²SCAN+rVV10 single point with density of states (6 atoms, 108 k-points, 864-point k-mesh for the density of states): 11 s on 16 vCPUs (AMD EPYC).", "Our DFT code, r²SCAN+rVV10+SOC single point with density of states (6 atoms, 108 k-points, 864-point k-mesh for the density of states): 33 s on 16 vCPUs (AMD EPYC).", "Together these used 51 vCPU-minutes."]}}